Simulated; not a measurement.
{"formula": "LaRhPdSn2", "space_group": "P4/nmm", "property": "orbital make-up of the electronic states", "method": {"name": "r²SCAN, with Löwdin's projections of the states", "program": "our DFT code", "known_error": "In our tests on 61 crystals, our DFT code and VASP agreed within 0.05 eV on a centre and 1 point on a share nine times in ten, but another choice of orbitals often changes a share by 10 to 60% of itself, and typically moves a centre by 0.1 eV, or by 0.3 for an early metal's d and 0.7 for a metal's p."}, "notes": ["Our DFT code projects the states on free atoms' orbitals, made orthogonal by Löwdin's method, and our own script averages over energy, so counts and shares are approximate.", "A shell's centre is the mean energy of the middle 80% of its filled states, over all its element's atoms, and its marks are the means around their 10% and 90% points. Its count includes its share of the bonds, so a formally empty shell has one too.", "Energies are from the Fermi level, and states are counted down to −12 eV, or −17 for La 5d, Sn 5s and Sn 5p. A shell may have gaps between its marks, so its centre is a mean and needn't be a level. Weight in a distant band can pull a mark far out, and the centre too.", "Densities of states are of both spins, and are converged to about 5%, except beside narrow peaks and in dips. Those at the Fermi level are averaged over about 0.1 eV, so beside a steep edge they take in its tail.", "The rest of the states lies in shells that aren't named, such as most elements' outer s, or in no orbital, as between the atoms. Most metals' empty p shells aren't projected on, so their neighbours' counts and shares take in part of that weight.", "The d shell of La is wide enough to take in part of the neighbours' states, so its weight in the filled states and at the Fermi level can be too high.", "The f shell of La is empty in the free atom, so its count is mixed in from other states, and its weight in the filled states and at the Fermi level depends much on the projection.", "These states are calculated without spin–orbit coupling, which would split Sn 5p."], "caution": "The crystal's structure or ground state is in some doubt; see the notes after the results.", "values": {"filled_shells": {"La 5d": {"electrons_per_atom": 2.0, "centre_eV": -2.35, "lower_mark_eV": -6.7, "upper_mark_eV": -0.3}, "La 4f": {"electrons_per_atom": 0.2, "centre_eV": -1.76, "lower_mark_eV": -4.5, "upper_mark_eV": -0.3}, "Rh 4d": {"electrons_per_atom": 8.4, "centre_eV": -2.52, "lower_mark_eV": -4.1, "upper_mark_eV": -1.3}, "Pd 4d": {"electrons_per_atom": 9.3, "centre_eV": -3.56, "lower_mark_eV": -4.8, "upper_mark_eV": -2.1}, "Sn 5s": {"electrons_per_atom": 1.3, "centre_eV": -7.82, "lower_mark_eV": -9.5, "upper_mark_eV": -2.9}, "Sn 5p": {"electrons_per_atom": 2.7, "centre_eV": -3.06, "lower_mark_eV": -5.7, "upper_mark_eV": -0.7}}, "states_at_the_fermi_level_per_eV_per_atom": 0.49, "mean_states_per_eV_per_atom_in_ranges_from_the_fermi_level": {"−1.5 to 0 eV": 0.55, "−0.3 to 0 eV": 0.43, "0 to 0.3 eV": 0.64, "0 to 1.5 eV": 0.53}, "shares_at_the_fermi_level_percent": {"La 5d": 31, "Sn 5p": 27, "Rh 4d": 23, "Pd 4d": 7, "Sn 5s": 3, "La 4f": 3, "the rest": 6}, "states_at_the_fermi_level_per_eV_per_atom_of_its_element": {"La 5d": 0.75, "La 4f": 0.074, "Rh 4d": 0.55, "Pd 4d": 0.18, "Sn 5s": 0.04, "Sn 5p": 0.33}}, "structure": {"origin_choice": 2, "cell": {"a": 4.497, "c": 10.988}, "sites": [["La", "2c", 0.25, 0.25, 0.2439], ["Rh", "2a", 0.75, 0.25, 0], ["Pd", "2c", 0.25, 0.25, 0.6363], ["Sn", "2b", 0.75, 0.25, 0.5], ["Sn", "2c", 0.25, 0.25, 0.8755]], "relaxed_in": "r²SCAN", "starting_structure": "a calculated one from the Open Quantum Materials Database"}, "ground_state": {"method": "r²SCAN", "program": "our DFT code", "energy_above_hull_meV_per_atom": 9, "magnetic_order": "none"}, "notes_on_the_results": {"notes": ["Within 1.5 eV of the Fermi level the density of states, per eV and atom and averaged over about 0.1 eV, is highest (0.84) at the lower end of that range. Within 1.5 eV of the Fermi level it is lowest (0.22) at the upper end of that range.", "The remaining notes are on the crystal's structure and ground state.", "The crystal lies 9 meV per atom above another structure of this formula, one from OQMD in space group P2_1/m."]}, "run_times": {"this_property": ["Our DFT code, r²SCAN single point with density of states (10 atoms, 256 k-points, 1,350-point k-mesh for the density of states): 28 s on 16 vCPUs (Intel Xeon)."]}}